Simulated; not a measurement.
{"material": "amorphous As₁₇Ge₁₄Se₅₇Te₁₂", "nominal_atomic_percent": {"As": 17.0, "Ge": 14.0, "Se": 57.0, "Te": 12.0}, "how_its_cells_were_made": "A learned potential (a NEP) cooled 6 melts of about 100 atoms (starting temperature 1200 K) at 0.7 K/ps, under 0.3 GPa, and another, PET-MAD, annealed them. VASP, in r²SCAN+rVV10 without spin, then relaxed each glass's atoms and volume at 0 K. The melts were cooled under a load, which was chosen to bring six trial glasses near their measured densities. So fast a quench leaves more disorder than a real glass has, and the composition may really crystallise or unmix.", "cells": 6, "density": {"method": "The volume that VASP's r²SCAN+rVV10 gave after the learned potential's quench.", "known_error": "It was about 4% under the measured density in 32 chalcogenide glasses and films.", "g_per_cm3": 4.53}, "thermal_conductivity": {"method": "Calculated by the harmonic theory of Allen and Feldman, in r²SCAN+rVV10 without spin, by our plane-wave PAW DFT code. That relaxed each cell's atoms again at its volume, to 0.003 eV/Å, and found its force constants by perturbation theory, at 300 eV and Γ. They were interpolated to 4×4×4 wavevectors, with the long-ranged forces of the Born charges. A mode's diffusivity sums its couplings to the others by the heat flux, and we gave that sum's delta function a Gaussian's standard deviation of 0.35 to 0.38 meV, which is four spacings of the lower half of the modes. The modes have Bose–Einstein statistics, and the structure is frozen at every temperature. Anharmonicity, the long free paths of sound waves, any electrons' heat and a film's interfaces are left out.", "known_error": "It usually reads low, and it failed its check on changes. For about 35 chalcogenide glasses and films at room temperature, it gave a median of about 0.75 of the measured value, and 0.6 to 1.15 for eight in ten. Most bulk selenides read about 0.7, as did Ge₂Sb₂Te₅, the best-measured film, while one laboratory's films and two Te-rich glasses mostly read high. It followed the changes among bulk Ge–Ga–Se glasses, but among like tellurides it did worse than assuming none. Other temperatures are unchecked, and many such glasses soften or crystallise below 600 K.", "numerical_tests": "In tests on about ten chalcogenide cells, another k-point moved the value at 300 K by up to 4%, and the recommended 500 eV by about 1% at most. Leaving out the Born charges' forces lowered it by 2 to 6%. VASP's force constants, with our own sum, gave 7% more in one cell. Twice the atoms moved GeSe₂'s by −1 ± 3%.", "cautions": ["Some of these results are doubtful; see the notes after them."], "at_300_k_w_per_m_k": 0.14, "its_standard_error_over_the_cells": 0.003, "by_cell_at_300_k_w_per_m_k": {"1": 0.135, "2": 0.143, "3": 0.153, "4": 0.132, "5": 0.143, "6": 0.134}, "thermal_diffusivity_at_300_k_mm2_per_s": 0.109, "by_temperature_w_per_m_k": {"100 K": 0.128, "150 K": 0.135, "200 K": 0.138, "250 K": 0.139, "300 K": 0.14, "400 K": 0.141, "500 K": 0.141, "600 K": 0.142}, "notes_on_the_results": {"cautions": ["In cell 1, some interpolated modes away from Γ are imaginary, and are left out."]}}, "minimum_thermal_conductivity": {"method": "Cahill and Pohl's formula, for comparison, with the speeds of sound from Voigt's averages of VASP's r²SCAN+rVV10 elastic constants. For those a learned potential proposed how the ions follow a strain.", "known_error": "It reads high. For about 35 chalcogenides, the value at 300 K was a median 1.3 times the measured one, and 1.1 to 2.1 for eight in ten. Such cells' Young's moduli average about 14% under the measured ones, so the speeds are probably a little low.", "longitudinal_and_transverse_speeds_km_per_s": [2.17, 1.15], "at_300_k_w_per_m_k": 0.25, "at_high_temperature_w_per_m_k": 0.26}, "thermodynamics": {"method": "Our harmonic sums over the same r²SCAN+rVV10 modes of our DFT code, at constant volume.", "known_error": "They weren't checked against measurements. They leave out anharmonicity, expansion, the glass transition and the configurational entropy.", "heat_capacity_j_per_g_k": {"100 K": 0.21, "150 K": 0.249, "200 K": 0.269, "250 K": 0.279, "300 K": 0.285, "400 K": 0.291, "500 K": 0.294, "600 K": 0.296}, "vibrational_entropy_at_300_k_j_per_k_and_mole_of_atoms": 42.1, "zero_point_energy_mev_per_atom": 26.1}, "vibrations": {"method": "Our sums over the same harmonic r²SCAN+rVV10 modes and Allen–Feldman diffusivities of our DFT code, with the cells pooled. A participation ratio is 1 where all atoms share a mode's energy equally.", "known_error": "They weren't checked against measurements. In four cells of various glasses, VASP's wavenumbers agreed within about 5 cm⁻¹ (root mean square). So small a cell describes the lowest band poorly, and overstates a localised mode's participation ratio.", "columns": ["per cent of the modes", "their mean diffusivity in mm²/s", "per cent of the conductivity at 300 K", "their mean participation ratio at Γ", "per cent of the infrared intensity at Γ, by the Born charges of every cell"], "by_wavenumber_per_cm": {"0 to 20": [3.0, 0.424, 12.1, 0.38, 0.2], "20 to 40": [9.3, 0.278, 25.0, 0.46, 0.8], "40 to 60": [11.0, 0.201, 21.3, 0.45, 1.9], "60 to 80": [11.7, 0.148, 16.6, 0.44, 2.9], "80 to 100": [10.5, 0.103, 10.4, 0.42, 3.3], "100 to 120": [8.2, 0.067, 5.2, 0.34, 3.2], "120 to 140": [4.5, 0.034, 1.5, 0.23, 2.5], "140 to 160": [1.9, 0.013, 0.2, 0.11, 1.7], "160 to 180": [2.2, 0.008, 0.2, 0.06, 3.8], "180 to 200": [5.2, 0.018, 0.8, 0.1, 9.2], "200 to 220": [5.5, 0.024, 1.2, 0.11, 14.9], "220 to 240": [6.9, 0.029, 1.8, 0.14, 17.1], "240 to 260": [6.5, 0.026, 1.5, 0.14, 13.7], "260 to 280": [6.0, 0.024, 1.2, 0.13, 10.0], "280 to 300": [5.5, 0.02, 0.9, 0.1, 9.5], "300 to 320": [2.1, 0.011, 0.2, 0.07, 5.2], "320 to 340": [0.1, 0.0, 0.0, 0.04, 0.0]}}, "dielectric_response": {"method": "Perturbation theory in r²SCAN+rVV10 by our DFT code, on one shifted k-point, with the ions' part from the harmonic modes at Γ. One soft mode can dominate that part in a cell, so these are medians over every cell.", "known_error": "These weren't checked against measurements, and defect levels in a quenched cell's gap can inflate them. In 99 chalcogenide cells the electronic constant was a median 6% above that of a method in VASP, and the static one 9%. In cells 3 and 5, the program warned that the k-points may be too few for this response.", "electronic_dielectric_constant": 8.33, "static_dielectric_constant": 12.7, "mean_born_charges_e": {"As": 1.77, "Ge": 2.48, "Se": -1.2, "Te": 0.25}}, "run_times": ["r²SCAN+rVV10 relaxation, perturbation theory with a field and Allen–Feldman sums in our DFT code, 6 runs (98 to 102 atoms): 1,068 to 2,493 s each on 16 vCPUs (AMD EPYC)."]}